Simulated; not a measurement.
{"formula": "Zn3P2S8", "space_group": "P-4n2", "property": "relaxed structure and ground state", "method": {"name": "PBEsol", "program": "dft", "in_general": "The crystal is relaxed with density functional theory in a plane-wave PAW code, using PBEsol, a GGA functional, with spin. DFT starts from a learned potential's guess (PET-MAD or PET-OMat) where that lies near the starting structure, and from the starting structure too where the guess goes far. A few collinear magnetic orders are tried wherever a moment survives, and the relaxation keeps the starting symmetry unless such an order lowers it. All this is at 0 K, for perfectly ordered crystals, without zero-point energy, spin–orbit coupling, a Hubbard U or long-range dispersion forces."}, "structure": {"cell": {"a": 7.727, "c": 9.04}, "sites": [["Zn", "2a", 0, 0, 0], ["Zn", "4h", 0, 0.5, 0.015], ["P", "4f", 0.2429, 0.2571, 0.25], ["S", "8i", 0.0175, 0.7481, 0.8599], ["S", "8i", 0.0291, 0.2335, 0.377]], "relaxed_in": "PBEsol", "starting_structure": "a measured one from the Crystallography Open Database", "before_relaxation": {"space_group": "P-4n2", "cell": {"a": 7.823, "c": 9.053}, "sites": [["Zn", "2a", 0, 0, 0], ["Zn", "4h", 0, 0.5, 0.0191], ["P", "4f", 0.2446, 0.2554, 0.25], ["S", "8i", 0.0216, 0.747, 0.8615], ["S", "8i", 0.0325, 0.234, 0.374]]}}, "values": {"volume_Å3_per_atom": 20.76, "density_g_per_cm3": 3.17, "formation_energy_eV_per_atom": -0.481, "band_gap_eV": 2.2, "least_direct_gap_eV": 2.2, "magnetic_order": "none"}, "measured": ["Measured at an unlisted temperature: a = 7.823 Å and c = 9.053 Å (Jörgens et al., Zeitschrift für anorganische und allgemeine Chemie 628, 1765, 2002; COD 1531661). The relaxed volume is 2.6% smaller. In the measured cell, the relaxed fractional coordinates put every atom within 0.04 Å of its measured place."], "notes_on_the_results": {"notes": ["Relaxed Zn₃P₂S₈: space group P-4n2, 26 atoms in the primitive cell, 20.76 Å³ per atom, 3.17 g/cm³", "Neighbours: Zn1 has 4 S at 2.33 Å [ZnS₄ tetrahedron, angles 107 to 114°]. Zn2 has 4 S (2 at 2.29 and 2 at 2.38 Å) [ZnS₄ tetrahedron, angles 103 to 130°]. P has 4 S (2 at 2.02 and 2 at 2.10 Å). S1 has 1 P at 2.10 Å and 2 Zn at 2.33 and 2.38 Å. S2 has 1 P at 2.02 Å and 1 Zn at 2.29 Å (P–S–Zn 104°). The shortest Zn–Zn distance is 3.87 Å.", "Formation energy: −0.481 eV per atom, from hcp Zn (space group P6_3/mmc), black P (space group Cmce; measured enthalpies usually start from red P or else from white P, which lies higher) and orthorhombic S₈ (space group Fddd).", "Magnetism: no moments survive from a start with parallel spins.", "Band gap (PBEsol): 2.20 eV, direct, at Γ."]}, "run_times": {"this_calculation": ["The learned potential PET-MAD, first guess at the structure, which DFT may not use (26 atoms): 10 s on 4 vCPUs (AMD EPYC).", "PBEsol single point, 2 runs (26 atoms): 20 s (72 k-points) and 26 s (3×3×3 k-mesh, spin-polarised) on 4 vCPUs (AMD EPYC).", "PBEsol relaxation (26 atoms, 3×3×3 k-mesh, 6 steps): 19 s on 4 vCPUs (AMD EPYC).", "PBEsol single point with band energies (26 atoms, 3×3×3 k-mesh, bands at 29 k-points): 11 s on 16 vCPUs (AMD EPYC).", "PBEsol single point with band energies (26 atoms, 3×3×3 k-mesh, bands at 3 k-points): 9 s on 4 vCPUs (AMD EPYC).", "Together these used 8.5 vCPU-minutes."]}}